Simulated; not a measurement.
{"property": "binding of a point defect to a dislocation", "host": "ZnO", "host_structure": "wurtzite", "dislocation": "threading mixed (a+c) dislocation", "burgers_vector": "1/3⟨11-23⟩, 6.13 Å long", "line": "[0001]", "glide_plane": "{1-100}", "form": "a bonding from a further search", "defect": "As in place of O", "series": ["Substitutes for O, and its vacancy, at the threading mixed (a+c) dislocation in ZnO, by defect", "As in place of O at the dislocations of ZnO, by dislocation"], "definition": "The defect's energy in the perfect crystal less that at its best place found at the core, each over the same cell without it, so that a positive value means attraction. The defect is defined by the atoms added and removed, and may take any shape. The main value has the Fermi level at the middle of each method's own gap, and on each side the charge that HSE06 makes stable there, among those found. The cores' own bands keep their filling. The guest has left its site and is bonded to three or more O, as when it changes places with a neighbour, but only in the perfect crystal. No start had the guest and that neighbour far apart, which may be lower still.", "cell": "A periodic cell of 672 atoms, 10.4 Å long along the line, has two straight dislocations of opposite sign. Each lies 17 Å from the nearest other, and the cell was strained to cancel its mean stress, except along the line. One dislocation takes the defect.", "method": "Plane-wave PAW DFT in our DFT code, at 0 K, with no vibrations or spin–orbit coupling. Every run has a cutoff of 330 eV (the middle of its fade, and below the program's default for many elements) and Gaussian smearing of 0.01 eV. r²SCAN relaxed the structures, at its own lattice. The values in HSE06 and a dielectric-dependent r²SCAN hybrid (23.0% exact exchange, which is 1/ε∞ in r²SCAN) are single points on those. Each supercell's energy follows our DFT code's search for lower electronic states, magnetic ones included. The reference is a perfect supercell of 672 atoms with the same length along the line. Forces are under 0.02 eV/Å, at the k-point (¼, ¼, ¼). Charged cells have Kumagai and Oba's correction, with r²SCAN's static permittivity (a mean of 9.1), and the two cells are aligned by the potential at the atoms farthest from the cores. A charge counts only where our own test finds its carriers bound to the defect, and not spread through the cell or along a core. A carrier that only a hybrid's own relaxation would trap is missed.", "search": "At the core the learned potential PET-MAD made 64 relaxations, from unlike sites and from random leaps. At each charge of the main search another learned potential relaxed 44 starts. DFT relaxed 50 structures: the lowest of those and some sites picked for their strain or bonding, and at other charges its own lowest, and some in which the guest had changed places with a neighbour, on selected bonds only. The perfect crystal was searched likewise, with 21 in DFT, some from such a change of places. At the charge +1 in the perfect crystal, r²SCAN's lowest state is a triplet, but the energy in HSE06 is that of another structure (1 O + 3 Zn at 2.02–2.39 Å), which in r²SCAN has no net spin and lies 0.29 eV higher.", "known_errors": "This kind of calculation missed its small check against measurements. In Si, r²SCAN binds neutral O 44% and neutral B 90% more strongly than measured, and neutral Au 53% more weakly, though measurements average over sites. A weaker check of sites, mostly against images of nitride alloys, passed with 9 of 10: in eight cases in GaN, AlN and diamond (four from one experiment) r²SCAN puts the solute on the observed side of the core, as its size alone would, and in GaN it picks the dislocation that gathers more Al, but not the one that gathers more Mg. Binding energies in other hosts, and the charge levels, are unchecked. In 15 repeats, a cell with 1.8 times the atoms changed r²SCAN's binding by 0.025 eV (3%) on average, and by up to 0.08 eV (20%) for a charged dopant in GaAs. In 5, a longer line changed it by 0.016 eV (1%) on average. In 29 random cases, two searches from different seeds, one twice as wide and neither with exchanges of atoms, gave main values within 0.05 eV in 25. For a vacancy and an interstitial in SiC they differed by 0.6 and 0.7 eV (19 and 66%). In 6 cases the energy at some charge differed by over 0.1 eV, so the other charges and the levels are less sure. On 67 bindings in 14 semiconductors, r²SCAN in VASP differed by 0.024 eV (2%) on average, and at most by 0.18 eV (43%), for Cu in InP. That leaves out five in which VASP ended in another spin state, and those in which it gave no value. In 58 tests of r²SCAN, PBEsol and RPBE on small cells, these settings gave forces within 0.5% of those at 600 eV with the default cores.", "doubts": ["Some of these results are doubtful; see the notes after them."], "charge": {"at_the_core": 3, "in_the_perfect_crystal": 3}, "binding_energy_eV": {"r²SCAN": 4.14, "HSE06": 4.5, "dielectric-dependent r²SCAN hybrid": 4.89}, "by_charge": {"+5": {"r²SCAN at the core": "3 O at 1.78–1.80 Å, 0.0 μB, and metastable, as freeing carriers to a band gains 0.14 eV"}, "+3": {"binding_eV": {"r²SCAN": 4.14, "HSE06": 4.5}}, "+2": {"r²SCAN at the core": "1 O at 1.80 Å, 1.0 μB", "r²SCAN in the perfect crystal": "4 Zn at 2.45–2.48 Å, 3.0 μB", "binding_eV": {"r²SCAN": 3.65}}, "+1": {"r²SCAN at the core": "1 O + 1 Zn at 1.91–2.36 Å, 0.0 μB", "r²SCAN in the perfect crystal": "4 Zn at 2.39–2.41 Å, 2.0 μB", "binding_eV": {"r²SCAN": 3.24, "HSE06": 3.74}}, "0": {"r²SCAN at the core": "4 Zn + 2 O at 2.37–2.89 Å, 1.0 μB, and metastable, as freeing carriers to a band gains 0.55 eV", "r²SCAN in the perfect crystal": "4 Zn at 2.33–2.34 Å, 1.0 μB"}, "−1": {"r²SCAN at the core": "4 Zn at 2.29–2.44 Å, 0.0 μB, and metastable, as freeing carriers to a band gains 0.71 eV", "r²SCAN in the perfect crystal": "4 Zn at 2.29–2.30 Å, 0.0 μB"}}, "charge_levels": {"about": "Transitions between the charges that count, in eV above the perfect crystal's valence edge, so with no shallow, hydrogen-like ones. HSE06 has only the charges that r²SCAN makes stable, or nearly so, in or near its gap, at the core or in the crystal. The core's are given only within the window in which the clean core stays neutral, as judged by the clean array's bands and by opening or forming a bond to trap two carriers, with like trials of one. Here it's narrowed by a deeper trap, which separate runs found by relaxing a guest's charged form without the guest.", "r²SCAN": {"crystal's_gap": 1.26, "in_the_perfect_crystal": {"+5/+1": 0.33, "+1/0": 0.52, "0/−1": 1.08}, "window": [0.11, 1.19], "at_the_core": {"+3/+1": 0.76}, "binding_eV_with_the_Fermi_level_at_the_window's_ends": [3.65, 2.46]}, "HSE06": {"crystal's_gap": 2.54, "in_the_perfect_crystal": {"+5/+3": 1.23, "+3/0": 1.31, "0/−1": 1.93}, "window": [0.33, 2.45], "at_the_core": {"+5/+3": 0.75, "+3/+1": 1.7}, "binding_eV_with_the_Fermi_level_at_the_window's_ends": [3.54, 2.06]}}, "by_place": {"about": "r²SCAN's binding at each unlike place that it relaxed, with the charge −1 there and in the perfect crystal. It leaves out 6 where the defect didn't hold that charge or the other dislocation changed, which may be lower. Where the guest has left its site, x and y are its own, and the volume is that site's.", "columns": ["x from the core's middle (Å)", "y", "the clean site's volume (% over the crystal's)", "nearest atoms", "binding (eV)"], "rows": [[0.4, -4.8, 7.8, "4 Zn at 2.29–2.44 Å", 1.61], [0.7, -4.8, 7.8, "4 Zn at 2.33–2.38 Å", 1.56], [8.5, -9.9, 0.1, "4 Zn at 2.29–2.31 Å", 0.05, "between the dislocations"]]}, "structures_in_r²SCAN": {"about": "Of the main states. Atoms are given in Å from the guest, with z along the line, and at the core y normal to {1-100}. The crystal's nearest neighbours are 1.97 Å apart. A Löwdin charge depends on its basis, and suits only a comparison of the two places.", "clean_core": {"period_ang": 5.21, "in_5.21_ang_of_line": {"rings_of_3_4_5_or_7_atoms": {"4": 2}, "atoms_without_their_four_usual_neighbours": {"Zn bonded to 3 O": 1, "Zn bonded to 5 O": 1}}, "shortest_and_longest_bonds_ang": {"Zn–O": [1.88, 2.33]}, "least_and_greatest_bond_angle_deg": [82, 165]}, "at_the_core": {"ang_from_the_core's_middle": 4.5, "side": "away from the extra half-plane (stretched)", "clean_site's_Voronoi_volume_percent_over_the_crystal's": 4.8, "clean_site's_neighbours": {"Zn": 4}, "electron's_potential_energy_at_the_clean_site_over_the_far_atoms'_eV": 0.16, "ang_off_its_site": 1.54, "host_atoms_that_moved_over_0.3_bonds": 10, "Lowdin_charge_e": 0.27, "moment_added_to_the_cell_muB": 0.0, "charge_correction_eV": 0.41, "atoms": ["As 0.00 0.00 0.00", "O -0.82 -0.54 1.53", "O -0.37 1.83 0.11", "Zn -1.48 -0.88 -1.63", "Zn 2.39 -0.97 0.10", "Zn 1.02 0.03 2.70", "Zn -0.37 2.38 -1.81", "Zn 1.13 2.88 0.86", "O -1.09 -2.79 -1.30", "Zn -2.90 0.03 1.62", "O 2.50 -0.99 2.08", "O 1.16 2.03 2.62", "O 1.20 1.98 -2.68"]}, "in_the_perfect_crystal": {"nearest_atoms": "3 O at 1.82–1.83 Å", "ang_off_its_site": 1.93, "host_atoms_that_moved_over_0.3_bonds": 1, "Lowdin_charge_e": 1.08, "moment_added_to_the_cell_muB": 0.0, "charge_correction_eV": 0.46, "shape": "The guest has left its site and is bonded to O, as when it changes places with a neighbour.", "atoms": ["As 0.00 0.00 0.00", "O 0.16 1.74 -0.50", "O 1.59 -0.72 -0.50", "O 0.15 0.09 1.83", "Zn -1.58 -0.90 2.59", "O 0.03 0.02 -3.19", "Zn 1.70 -0.88 -2.63", "Zn 0.08 1.92 -2.63", "Zn 1.72 -2.81 0.03", "Zn -1.58 2.90 0.02", "Zn 1.80 -0.91 2.66", "Zn 0.10 2.02 2.65", "Zn -1.60 -0.92 -2.81", "Zn 1.81 2.91 0.05", "Zn 3.43 0.12 0.05", "Zn -3.52 0.32 0.17", "Zn -1.49 -3.21 0.18"]}}, "notes_on_the_results": {"doubts": ["A point charge fits the far atoms' potentials poorly at the core (a scatter of 0.06 V), so the correction is unsure.", "Atoms over two bonds from the defect moved by up to 0.9 Å, so the core has shifted or been rebuilt, and the value holds for one defect in each 10 Å of line."]}, "run_times": ["r²SCAN relaxation of the host alone in the dipole's cell, with a search for lower electronic states, in our DFT code (672 atoms): 1,126 s on 32 vCPUs (AMD EPYC).", "a search of a defect's sites and shapes, with the learned potential PET-MAD, 2 runs (672 atoms): 316 to 661 s each on 16 vCPUs (AMD EPYC).", "r²SCAN relaxation of the defect in the dipole's cell, with a search for lower electronic states, in our DFT code, 50 runs (672 atoms): 38 to 126 s each on one H100.", "relaxations with a learned potential, and not DFT, 12 runs (672 atoms): 6 to 37 s each on one shared H100.", "r²SCAN relaxation of the host after the guest has left, in the dipole's cell, with a search for lower electronic states, in our DFT code, 9 runs (672 atoms): 42 to 78 s each on one H100.", "HSE06 single point of the defect in the dipole's cell, with a search for lower electronic states, in our DFT code, 4 runs (672 atoms): 86 to 98 s each on one H100.", "HSE06 single point of the host alone in the dipole's cell, with a search for lower electronic states, in our DFT code (672 atoms): 87 s on one H100.", "r²SCAN relaxation of carriers that the clean core traps, in the dipole's cell, with a search for lower electronic states, in our DFT code, 6 runs (672 atoms): 1,038 to 6,710 s each on 32 vCPUs (AMD EPYC, Intel Xeon).", "dielectric-dependent r²SCAN hybrid single point of the defect in the dipole's cell, with a search for lower electronic states, in our DFT code (672 atoms): 111 s on one H100.", "dielectric-dependent r²SCAN hybrid single point of the host alone in the dipole's cell, with a search for lower electronic states, in our DFT code (672 atoms): 110 s on one H100.", "r²SCAN relaxation of the host alone in the perfect supercell, with a search for lower electronic states, in our DFT code (672 atoms): 620 s on 32 vCPUs (AMD EPYC).", "r²SCAN relaxation of the defect in the perfect supercell, with a search for lower electronic states, in our DFT code, 21 runs (672 atoms): 37 to 320 s each on one H100.", "HSE06 single point of the defect in the perfect supercell, with a search for lower electronic states, in our DFT code, 6 runs (672 atoms): 84 to 120 s each on one H100.", "HSE06 single point of the host alone in the perfect supercell, with a search for lower electronic states, in our DFT code (672 atoms): 86 s on one H200.", "dielectric-dependent r²SCAN hybrid single point of the defect in the perfect supercell, with a search for lower electronic states, in our DFT code (672 atoms): 114 s on one H100.", "dielectric-dependent r²SCAN hybrid single point of the host alone in the perfect supercell, with a search for lower electronic states, in our DFT code (672 atoms): 106 s on one H200."]}